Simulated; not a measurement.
{"formula": "ZrFe2B2", "space_group": "I4/mmm", "property": "magnetic ground state among collinear orders", "method": {"name": "r²SCAN", "program": "dft", "known_error": "On metals of V to Ni other than oxides and halides in our tests, it told rightly whether a magnet has a net moment or is an antiferromagnet in 82 of 96, made strong magnets' net moments 14% too large on average, and gave moments to 13 of 22 that have no magnetic order. Its competing phases and elements may have used any of our builds. Put on one zero, their energies agreed within 0.13 meV per atom in nine of ten, but about one magnetic run in fifty ended in another state."}, "notes": ["The moments are spins alone, and a site's is that within a sphere whose radius is about 0.4 of its atom's shortest bond.", "The polarisation is averaged over about 0.1 eV.", "Moments that are too large can reverse the polarisation's sign, as they do in iron.", "r²SCAN puts the magnetic metals Cr, Fe and Co too low in energy beside many of their compounds, so one that has been made can seem unstable, most of all where that element is among its competing phases.", "In our tests r²SCAN made most magnetic metals' net moments too large, a few by over half. A weak moment can be several times too large, and even a large one may not be real."], "caution": "Some of these results are doubtful; see the notes after them.", "structure": {"cell": {"a": 3.394, "c": 9.26}, "sites": [["Zr", "2a", 0, 0, 0], ["Fe", "4d", 0, 0.5, 0.25], ["B", "4e", 0, 0, 0.4029]], "relaxed_in": "r²SCAN", "starting_structure": "a calculated one from the Open Quantum Materials Database"}, "values": {"magnetic_order": "ferromagnetic", "kind_of_order_is_decided_in_this_method": true, "net_moment_μB_per_formula_unit": 3.95, "magnetisation_T": 0.86, "site_moments_μB": {"Zr": -0.05, "Fe": 2.08, "B": -0.06}, "spin_polarisation_at_fermi_level_percent": 15, "list_of_orders": [{"order": "parallel spins", "energy_meV_per_magnetic_atom": 0}, {"order": "spins opposed in none of the Fe–Fe pairs at 2.40 Å and all at 4.63 Å", "energy_meV_per_magnetic_atom": 7.7}, {"order": "spins opposed in 1/4 of the Fe–Fe pairs at 2.40 Å and all at 4.63 Å", "energy_meV_per_magnetic_atom": 111}, {"order": "spins opposed in 1/4 of the Fe–Fe pairs at 2.40 Å and none at 4.63 Å", "energy_meV_per_magnetic_atom": 132}, {"order": "spins opposed in all of the Fe–Fe pairs at 2.40 Å and none at 4.63 Å", "energy_meV_per_magnetic_atom": 411}]}, "ground_state": {"method": "r²SCAN", "program": "dft", "energy_above_hull_meV_per_atom": 89}, "notes_on_the_results": {"notes": ["By their coarse meshes of k-points, the list's energies can be several meV off.", "This is the lowest state found from 16 collinear starts. The list's distances and energies, per Fe, are from rougher runs with fewer k-points, on the structure relaxed from parallel spins. With the two compared states relaxed and with the full k-points, the best other state lies 4.1 meV per Fe higher. The list leaves out further states, from +170 up."]}}